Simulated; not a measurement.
{"formula": "CaLaAl", "space_group": "R-3m", "property": "electric field gradients and quadrupole couplings", "method": {"name": "r²SCAN", "program": "dft", "known_error": "These runs use's own PAW data, which differ from the ground state's."}, "notes": ["The gradients are for atoms at rest. Vzz is the tensor's principal value of largest size. A coupling is the size of eQVzz/h, for the isotope's tabulated quadrupole moment Q (Stone, IAEA, INDC(NDS)-0833, 2021)."], "caution": "Some of these results are doubtful; see the notes after them.", "values": {"sites": {"Ca": {"Vzz_1e21_V_per_m2": -1.83, "asymmetry": 0.0, "isotope": "43Ca", "quadrupole_coupling_size_MHz": 1.8, "highest_NQR_line_MHz": 0.386}, "La": {"Vzz_1e21_V_per_m2": 2.22, "asymmetry": 0.0, "isotope": "139La", "quadrupole_coupling_size_MHz": 11.1, "highest_NQR_line_MHz": 2.37}, "Al": {"Vzz_1e21_V_per_m2": 0.65, "asymmetry": 0.0, "Vzz_axis": "along c (towards a neighbouring Al)", "isotope": "27Al", "quadrupole_coupling_size_MHz": 2.31, "highest_NQR_line_MHz": 0.693}}}, "structure": {"cell": {"a": 5.385, "c": 22.335}, "sites": [["Ca", "6c", 0, 0, 0.2036], ["La", "6c", 0, 0, 0.3735], ["Al", "6c", 0, 0, 0.0599]], "relaxed_in": "r²SCAN", "starting_structure": "a calculated one from the Alexandria database"}, "ground_state": {"method": "r²SCAN", "program": "dft", "energy_above_hull_meV_per_atom": 56, "magnetic_order": "none"}, "notes_on_the_results": {"notes": ["By Löwdin's projections in the DFT code, Al's p orbital along the axis of Vzz holds 0.83 electrons, and the two across it 0.89 each on average. These counts move charge from anions to cations, so they compare only between sites with like neighbours, and to about 0.03 electron. In our tests an imbalance of under 0.2 electron followed the gradient poorly.", "At Ca and La, a coarser mesh of k-points may change the gradient by up to a quarter, or by 0.04 × 10²¹ V/m² where it is small.", "The remaining notes are on the crystal's structure and ground state.", "The crystal lies 56 meV per atom above another structure of this formula, one from OQMD in space group P6_3/mmc.", "The ground state's bands, in r²SCAN, touch or overlap only slightly, and that functional can close a real gap."]}, "run_times": {"this_property": ["r²SCAN single point with electric field gradients (6 atoms, 2,560 k-points): 1.8 min on 4 vCPUs (Intel Xeon).", "r²SCAN single point with electric field gradients on a coarser k-mesh as a check (6 atoms, 1,323 k-points): 24 s on 4 vCPUs (Intel Xeon).", "r²SCAN single point (6 atoms, 500 k-points): 16 s on 4 vCPUs (Intel Xeon).", "Together these used 9.7 vCPU-minutes."]}}